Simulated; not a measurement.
{"formula": "Y2NiRh2Si3", "space_group": "Amm2", "property": "optical response and colour of a metal", "method": {"name": "r²SCAN", "program": "dft", "known_error": "In our tests on 21 metals, its reflectance near 633 nm missed the measured one by 4 percentage points in the median, but by 19 to 28 in copper, TiN and AuAl₂, and in an earlier test by 38 in VN."}, "notes": ["The spectrum is that of independent particles, without local fields or spin–orbit coupling. The free electrons' damping isn't calculated, but taken as 0.1 eV. The transitions between bands are smeared by 0.1 eV, and their lifetimes, which would smooth peaks and dips, are left out.", "A reflectance is a flat surface's at normal incidence, and the colour is that of its mirror reflection in daylight. They and ε are means over polarisations. The film is free-standing and has that mean ε, and the sunlight is AM1.5G. The sphere is far smaller than the wavelength, and a value for a range is a mean over photon energy.", "The lowest plasmon is taken as the first energy at which ε₁ rises through zero with an ε₂ under 2, or under 5 if that zero is sharp. The strongest peak of energy loss can lie far higher. Over 8 eV ε₁ often grazes zero, so the plasmon can be many eV wide, and another zero could have counted. Its energy hasn't been tested against measurement."], "structure": {"cell": {"a": 4.034, "b": 4.034, "c": 16.609}, "sites": [["Y", "2a", 0, 0, 0], ["Y", "2b", 0.5, 0, 0.2003], ["Ni", "2a", 0, 0, 0.6337], ["Rh", "2a", 0, 0, 0.3491], ["Rh", "2b", 0.5, 0, 0.8495], ["Si", "2a", 0, 0, 0.7699], ["Si", "2b", 0.5, 0, 0.4251], ["Si", "2b", 0.5, 0, 0.5701]], "relaxed_in": "r²SCAN", "starting_structure": "a guess, made by putting other elements into another crystal's structure, and relaxing or resizing it with learned potentials"}, "values": {"unscreened_plasma_energy_of_free_electrons_eV": 3.97, "least_unscreened_plasma_energy_over_polarisations_eV": 3.41, "polarisation_of_plasmon_and_onset": "along c", "lowest_plasmon_eV": 16.67, "interband_onset_eV": null, "reflectance_percent": {"450 nm": 42, "550 nm": 50, "633 nm": 53, "650 nm": 54}, "permittivity_at_633_nm": {"ε1": -2.2, "ε2": 16}, "interband_ε2": {"0.5 eV": 58, "0.75 eV": 37, "1 eV": 32, "1.25 eV": 26, "1.5 eV": 19, "2 eV": 15, "3 eV": 8.5, "5 eV": 8.1}, "plasmonic_quality_−ε1/ε2_at_633_nm": 0.14, "colour_CIELAB": {"L*": 76, "a*": 2, "b*": 8, "C*": 9}, "sunlight_absorbed_by_an_opaque_piece_percent": 44, "daylight_through_a_10_nm_film_percent": 34, "width_of_hyperbolic_range_eV": 0.0, "absorption_of_a_small_sphere_in_water_um2_per_um3": {"400 to 700 nm": 22, "700 to 1350 nm": 6.0}, "mean_interband_ε2_from_800_to_2500_nm": 32}, "ground_state": {"method": "r²SCAN", "program": "dft", "energy_above_hull_meV_per_atom": 0, "magnetic_order": "none"}, "notes_on_the_results": {"notes": ["The free electrons' plasma energy is 3.97 eV (3.7 along a, 3.4 along b and 4.6 along c). The plasmon is given for light polarised along c, where the crystal conducts best. That polarisation's ε₁ first rises through zero at 3.08 eV, but with an ε₂ of 6.3 that is too damped to count as a plasmon. The lowest zero that is sharp, or has little loss, is the plasmon at 16.67 eV.", "Up to 8 eV, the mean ε₂ of the transitions between bands has a local peak of 62 at 0.4 eV. For light polarised along c, the ε₂ of the transitions between bands is already over 1 at 0.3 eV, the lowest energy that is looked at, so no onset is given. A clear window, in which it stays under 1 just above the plasmon, is looked for only where the plasmon lies under 5 eV.", "At 633 nm, depending on the polarisation, it reflects 49% along a, 53% along b and 58% along c, a contrast of 10 points by the unrounded values.", "The absorption of a small sphere of it in water has no strong, clear peak between 0.5 and 5 eV, but rises to 46 μm² per μm³ by 5 eV. The sphere's plasmon needs ε₁ near −3.5 and a small ε₂.", "From 0.58 eV to 1.95 eV, ε₁ is negative for one polarisation and positive for another, and that is the widest of several such stretches. But to count as hyperbolic it has to be larger in size than ε₂ in both, and no such range is 0.05 eV wide. Within that stretch it comes nearest at 0.76 eV, where ε is −0.24 + 30i along a, 21 + 25i along b and −56 + 66i along c."]}, "run_times": {"this_property": ["r²SCAN single point with independent-particle optics (8 atoms, 540 k-points, 270-point k-mesh for the optics, 111 bands, k·p interpolation between the k-points): 1.9 min on 4 vCPUs (AMD EPYC)."]}}